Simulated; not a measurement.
{"formula": "Pb3SnTe4", "space_group": "Pmn2_1", "property": "spin–orbit splittings at the band edges", "method": {"name": "r²SCAN with spin–orbit coupling", "program": "dft", "known_error": "In our tests on 11 semiconductors with no atom heavier than tellurium, r²SCAN's split-off energies were typically 5% under the measured ones (in Carrier and Wei, arXiv:cond-mat/0403409), while its gaps are usually too narrow, and its spin splittings have had only one test against measurement (Sakano et al., arXiv:1205.3005)."}, "notes": ["The bands, and so the gap, were made self-consistent with spin–orbit coupling, with no atom moved.", "Coordinates of k are in the reciprocal axes of the conventional cell.", "The remaining notes are on the crystal's structure and ground state.", "The ground state's two gaps alone don't show whether spin–orbit coupling has inverted the bands.", "Without spin–orbit coupling, the gap in r²SCAN+rVV10 of a compound of Pb, Bi or Po can be far wider than the real one, as it is in PbTe and Bi₂Te₃.", "With spin–orbit coupling a gap in r²SCAN+rVV10 is usually too narrow, unless the bands are inverted, so it needn't be nearer the real one than the gap without."], "caution": "Some of these results are doubtful; see the notes after them.", "structure": {"cell": {"a": 8.939, "b": 10.896, "c": 6.515}, "sites": [["Pb", "2a", 0, 0.1804, 0], ["Pb", "4b", 0.2262, 0.6602, 0.0023], ["Sn", "2a", 0, 0.8448, 0.514], ["Te", "2a", 0, 0.1789, 0.4941], ["Te", "2a", 0, 0.8781, 0.9784], ["Te", "4b", 0.2256, 0.6465, 0.493]], "relaxed_in": "r²SCAN+rVV10", "starting_structure": "a calculated one from the Alexandria database"}, "values": {"r²SCAN_gap_without_the_coupling_eV": 0.89, "r²SCAN_gap_with_the_coupling_eV": 0.59, "valence_top_at": "near k = (0.25, 0, 0.44)", "conduction_bottom_at": "near k = (0.06, 0.06, 0.44)", "valence_spin_splitting_meV": 61, "conduction_spin_splitting_meV": 32}, "ground_state": {"method": "r²SCAN+rVV10", "program": "dft", "energy_above_hull_meV_per_atom": 155, "magnetic_order": "none"}, "notes_on_the_results": {"notes": ["In so narrow a gap the coupling may have inverted the bands, which this calculation doesn't check.", "Without the coupling, neither edge is a threefold level that lies clear of the other bands, so no split-off energy is given.", "Spins at the valence edge: the band's two branches lie 61 meV apart. The edge lies 0.186 Å⁻¹ from the zone-boundary point k = (0, 0, 0.5), where time reversal makes them meet, and 227 meV higher than the band there. That is more than the splitting, so the edge has been moved by something else, and no linear coefficient describes it.", "Spins at the conduction edge: the band's two branches lie 32 meV apart. The edge lies 0.083 Å⁻¹ from the zone-boundary point k = (0, 0, 0.5), where time reversal makes them meet, and 17 meV lower than the band there. At that point the level is fourfold, or nearly, so no one linear coefficient describes it.", "The remaining notes are on the crystal's structure and ground state.", "Another structure of this formula, one from the Materials Project in space group P4/mmm, lies 151 meV per atom below the crystal."]}, "run_times": {"this_property": ["r²SCAN single point, 2 runs (16 atoms): 25 s (16 k-points) and 80 s (72 k-points) on 4 vCPUs (AMD EPYC).", "r²SCAN single point with band energies, 3 runs (16 atoms, 54 k-points): from 27 s (bands at 30 k-points) to 50 s (bands at 74 k-points) on 16 vCPUs (AMD EPYC), summing to 1.7 min.", "r²SCAN+SOC single point with band energies (16 atoms, 24 k-points, with a search for the band edges over many further k-points): 3.3 min on 16 vCPUs (AMD EPYC).", "Together these used 87 vCPU-minutes."]}}